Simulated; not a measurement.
{"formula": "BaIn2Br6", "space_group": "R3", "property": "effective masses", "method": {"name": "r²SCAN+rVV10 without spin–orbit coupling or phonons, as the bare bands' conductivity masses, averaged over each edge's carriers at 300 K", "program": "The DFT code and BoltzTraP2 26.3.1", "known_error": "In our tests against HSE06 with spin–orbit coupling, r²SCAN's mean masses were 8% off for the electrons of 12 semiconductors and 13% off for the holes of nine, which were mostly too light."}, "notes": ["A carrier's mass is the harmonic mean over directions.", "The distance to the next band is the least at one k-point, among the states within 0.1 eV of the edge.", "Coordinates of k are in the reciprocal axes of the conventional cell.", "The remaining notes are on the crystal's structure and ground state.", "The gap of a halide in r²SCAN+rVV10 is typically 25 to 35% too narrow, by our tests."], "caution": "The crystal's structure or ground state is in some doubt; see the notes after the results.", "values": {"electron_mass_mₑ": 0.63, "electron_masses_by_direction_mₑ": {"in the ab plane": 0.77, "along c": 0.47}, "electron_density_of_states_mass_mₑ": 0.63, "effective_density_of_conduction_states_at_300_K_per_cm3": 1.3e+19, "conduction_bottom_at": "Γ", "distance_to_the_next_conduction_band_eV": 2.01, "hole_mass_mₑ": 1.6, "hole_masses_by_direction_mₑ": {"in the ab plane": 3.6, "along c": 0.73}, "hole_density_of_states_mass_mₑ": 3.2, "effective_density_of_valence_states_at_300_K_per_cm3": 1.5e+20, "valence_top_at": "zone-boundary point k = (0, 0, 1.5)", "distance_to_the_next_valence_band_eV": 0.98}, "structure": {"cell": {"a": 7.506, "c": 17.55}, "sites": [["Ba", "3a", 0, 0, 0], ["In", "3a", 0, 0, 0.2636], ["In", "3a", 0, 0, 0.5108], ["Br", "9b", 0.0039, 0.5701, 1.0163], ["Br", "9b", 0.1055, 0.3353, 0.8446]], "relaxed_in": "r²SCAN+rVV10", "starting_structure": "a calculated one from the Alexandria database"}, "ground_state": {"method": "r²SCAN+rVV10", "program": "dft", "energy_above_hull_meV_per_atom": 21, "magnetic_order": "none"}, "notes_on_the_results": {"notes": ["The remaining notes are on the crystal's structure and ground state.", "The crystal's relaxation moved far from the starting structure."]}, "run_times": {"this_property": ["r²SCAN+rVV10 single point with band energies, 2 runs (9 atoms, 50 k-points): 8 s (bands at 1 k-point) and 22 s (bands at 40 k-points) on 4 vCPUs (Intel Xeon).", "r²SCAN+rVV10 single point with band energies, 4 runs (9 atoms, 50 k-points): from 21 s (bands at 220 k-points) to 29 s (bands at 262 k-points) on 16 vCPUs (Intel Xeon), summing to 1.7 min.", "BoltzTraP2, band interpolation and Boltzmann transport (9 atoms, 2 bands, 482 irreducible k-points): 5 s on 4 vCPUs (AMD EPYC).", "Together these used 30 vCPU-minutes."]}}